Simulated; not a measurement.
{"material": "amorphous Ga₀.₉Ti₀.₁O₁.₅₅ on InAlAs₂", "family": "amorphous insulators on silicon, germanium and other cubic channels", "design": {"channel": "InAlAs2", "host": "Ga", "guest": "Ti", "share": 0.1, "nitrogen": 0}, "what": "one periodic stack of amorphous Ga₀.₉Ti₀.₁O₁.₅₅ and InAlAs₂(001), with two interfaces", "formula": "Al24Ga58In24Ti6As40O111", "method": "A stack is periodic, with two abrupt interfaces on InAlAs₂(001), and has no native oxide, interlayer, hydrogen or fixed charge. Both of the channel's faces end in Al and In. The insulator has just enough extra anions to take the electrons of the faces' cut bonds. The channel is an unstrained, ordered cell of eight atoms, and not a random alloy. The insulator was melted and quenched between the faces by the learned potential PET-MAD, with every mass set to 25 u, under restraints that keep the channel whole, its back bonds free of anions, the anions apart and the film unpolarised. Then r²SCAN relaxed it for up to about eight steps at one k-point, with the channel's inner planes held, and lined up the two sides by the potentials at their atoms. The insulator's edges are medians over 6 cells of the glass alone, which PET-MAD quenched and r²SCAN relaxed. They are from PBE0 with 1/ε∞ of exact exchange, in one snapshot of PET-MAD's zero-point and 300 K vibrations. The channel's edges are HSE06's at r²SCAN's lattice, with the valence edge raised as spin–orbit coupling raises r²SCAN's. The code is our DFT code, but for the channel's lattice and spin–orbit shift and the glass's ε∞, which are VASP's.", "check_against_measurements": {"summary": "This method failed its check, against internal photoemission from one group on 12 channels and photoemission from seven groups on silicon. Between channels, a change in the insulator's conduction edge over the channel's valence edge was 0.68 eV off (root mean square), where 0.5 was allowed and predicting no change gives 0.70. A change of insulator was 0.69 eV off for electrons, against 0.64, and 0.87 for holes, against 0.92. Without silica, both were about twice as far off as predicting no change. Against internal photoemission, the conduction edges of insulators other than silica lay 0.5 eV too low on silicon, on average, and 0.5 eV too high on germanium. Barriers for holes were 0.7 eV too high on average, and Al₂O₃'s and HfO₂'s on silicon 0.9 to 2.3 eV too high. Nine of the alloy channels weren't compared, SiGe among them. The channel's gap, which the barrier for electrons subtracts, is unchecked, as are the density, the permittivity and the bonds.", "properties": {}}, "caveats": ["The potential feels no long-range field, and it sets where the ions near the interface end up, and so the interface's dipole. Melting eight pairs again in r²SCAN moved their mean barriers by up to 0.7 eV, and the standard errors leave that out.", "A stack has a gap if r²SCAN gives it over 0.3 eV at its one k-point. The others are averaged in, and the mean is unsound if they are the majority.", "By our own rule, a cell is partly crystallised if its cations' strongest Bragg peak is over half a perfect crystal's. Glassy ones have 0.15 to 0.4 of it, and some lie between.", "The hybrid's gaps of these glasses can miss those of real films by about 2 eV either way. Silica's is 9.9 eV against a measured 8.9 (Afanas'ev and Stesmans, 2000)."], "this_stack": {"electron_barrier_ev": -0.279, "hole_barrier_ev": 3.756, "r2scan_gap_at_one_k_point_ev": 0.635}, "mean_of_all_stacks": {"electron_barrier_ev": 0.119, "hole_barrier_ev": 3.359, "percent_with_a_gap": 100.0}, "partly_crystallised": false, "strongest_bragg_peak_of_the_cations": 0.209, "mean_atom_of_the_channel_faces": {"bonds_to_insulator_anions": 2.375, "bonds_to_insulator_cations": 0.375, "bonds_along_the_face": 0.0, "share_with_under_four_bonds": 0.0}, "largest_force_left_ev_angstrom": 0.1, "quench_ps": 14.7, "structure_from_learned_potential": {"lattice_angstrom": [[11.771, 0.0, 0.0], [0.0, 11.771, 0.0], [0.0, 0.0, 32.505]], "sites_fractional": [["Al", 0.933, 0.9611, 0.4739], ["In", 0.3053, 0.2931, 0.4548], ["Al", 0.0144, 0.481, 0.4631], ["In", 0.2537, 0.7679, 0.4573], ["Al", 0.5368, 0.0223, 0.4543], ["In", 0.7421, 0.2472, 0.4396], ["Al", 0.5219, 0.5177, 0.4689], ["In", 0.7467, 0.7311, 0.4368], ["As", 0.1285, 0.3743, 0.4096], ["As", 0.3916, 0.1234, 0.4103], ["As", 0.1005, 0.8716, 0.4106], ["As", 0.3924, 0.6313, 0.4141], ["As", 0.6043, 0.3896, 0.4066], ["As", 0.8981, 0.1131, 0.4127], ["As", 0.6177, 0.8847, 0.4047], ["As", 0.9002, 0.6068, 0.4044], ["Al", 0.0078, 0.249, 0.3649], ["In", 0.2434, 0.9942, 0.3659], ["Al", 0.0026, 0.7467, 0.3626], ["In", 0.2563, 0.5112, 0.3648], ["Al", 0.5006, 0.2512, 0.3628], ["In", 0.7583, 0.0072, 0.3613], ["Al", 0.4959, 0.7511, 0.3637], ["In", 0.7502, 0.4987, 0.3611], ["As", 0.1142, 0.125, 0.3169], ["As", 0.3858, 0.375, 0.3169], ["As", 0.1142, 0.625, 0.3169], ["As", 0.3858, 0.875, 0.3169], ["As", 0.6142, 0.125, 0.3169], ["As", 0.8858, 0.375, 0.3169], ["As", 0.6142, 0.625, 0.3169], ["As", 0.8858, 0.875, 0.3169], ["Al", 0.0, 0.0, 0.2716], ["In", 0.25, 0.25, 0.2716], ["Al", 0.0, 0.5, 0.2716], ["In", 0.25, 0.75, 0.2716], ["Al", 0.5, 0.0, 0.2716], ["In", 0.75, 0.25, 0.2716], ["Al", 0.5, 0.5, 0.2716], ["In", 0.75, 0.75, 0.2716], ["As", 0.1142, 0.375, 0.2263], ["As", 0.3858, 0.125, 0.2263], ["As", 0.1142, 0.875, 0.2263], ["As", 0.3858, 0.625, 0.2263], ["As", 0.6142, 0.375, 0.2263], ["As", 0.8858, 0.125, 0.2263], ["As", 0.6142, 0.875, 0.2263], ["As", 0.8858, 0.625, 0.2263], ["Al", 0.0, 0.25, 0.1811], ["In", 0.25, 0.0, 0.1811], ["Al", 0.0, 0.75, 0.1811], ["In", 0.25, 0.5, 0.1811], ["Al", 0.5, 0.25, 0.1811], ["In", 0.75, 0.0, 0.1811], ["Al", 0.5, 0.75, 0.1811], ["In", 0.75, 0.5, 0.1811], ["As", 0.1142, 0.125, 0.1358], ["As", 0.3858, 0.375, 0.1358], ["As", 0.1142, 0.625, 0.1358], ["As", 0.3858, 0.875, 0.1358], ["As", 0.6142, 0.125, 0.1358], ["As", 0.8858, 0.375, 0.1358], ["As", 0.6142, 0.625, 0.1358], ["As", 0.8858, 0.875, 0.1358], ["Al", 0.0074, 0.9952, 0.09], ["In", 0.2517, 0.2492, 0.0888], ["Al", 0.0016, 0.5016, 0.0917], ["In", 0.253, 0.7474, 0.0867], ["Al", 0.5019, 0.9975, 0.0919], ["In", 0.7549, 0.2467, 0.0912], ["Al", 0.4988, 0.503, 0.0875], ["In", 0.7472, 0.7504, 0.0893], ["As", 0.1111, 0.3757, 0.0455], ["As", 0.3971, 0.1243, 0.0452], ["As", 0.1122, 0.8719, 0.0403], ["As", 0.3932, 0.6292, 0.0358], ["As", 0.6214, 0.374, 0.0458], ["As", 0.8995, 0.127, 0.0467], ["As", 0.6005, 0.8679, 0.0463], ["As", 0.8963, 0.6319, 0.048], ["Al", 0.9964, 0.2597, 0.9962], ["In", 0.2796, 0.9809, 0.0017], ["Al", 0.0056, 0.7299, 0.9885], ["In", 0.2267, 0.5167, 0.9997], ["Al", 0.5369, 0.2261, 0.0005], ["In", 0.7382, 0.0085, 0.0144], ["Al", 0.5081, 0.7557, 0.9803], ["In", 0.7917, 0.4735, 0.0091], ["O", 0.4889, 0.2886, 0.8712], ["O", 0.8134, 0.7458, 0.6453], ["Ga", 0.0797, 0.5195, 0.6792], ["O", 0.3576, 0.0627, 0.5554], ["Ga", 0.7424, 0.0761, 0.6115], ["O", 0.6983, 0.3052, 0.7334], ["O", 0.2371, 0.0221, 0.9376], ["Ga", 0.2539, 0.5128, 0.8065], ["Ga", 0.6099, 0.2167, 0.7738], ["Ga", 0.9893, 0.0979, 0.682], ["O", 0.1574, 0.9489, 0.5625], ["O", 0.1275, 0.4107, 0.8131], ["O", 0.0004, 0.252, 0.658], ["Ga", 0.7634, 0.1686, 0.7129], ["O", 0.677, 0.6425, 0.5816], ["O", 0.3013, 0.9233, 0.4932], ["Ga", 0.3829, 0.0325, 0.6657], ["Ga", 0.6726, 0.9306, 0.7594], ["O", 0.1071, 0.7865, 0.9491], ["Ga", 0.1526, 0.2604, 0.8381], ["O", 0.8591, 0.1905, 0.9018], ["Ga", 0.5151, 0.6292, 0.8866], ["O", 0.1201, 0.0505, 0.7813], ["O", 0.9408, 0.7381, 0.7126], ["O", 0.9994, 0.9642, 0.9064], ["O", 0.6115, 0.6451, 0.4669], ["Ga", 0.6285, 0.2239, 0.8621], ["Ga", 0.1249, 0.637, 0.9258], ["O", 0.4812, 0.3178, 0.77], ["Ga", 0.773, 0.7699, 0.5889], ["Ga", 0.7613, 0.5549, 0.8431], ["O", 0.7541, 0.2609, 0.5095], ["O", 0.1139, 0.1341, 0.873], ["Ga", 0.1383, 0.2916, 0.6881], ["Ga", 0.1417, 0.8975, 0.7841], ["Ti", 0.3583, 0.875, 0.7441], ["O", 0.2208, 0.194, 0.5044], ["Ga", 0.241, 0.1401, 0.7483], ["O", 0.703, 0.8693, 0.7061], ["O", 0.0826, 0.793, 0.6352], ["Ga", 0.9132, 0.702, 0.5114], ["O", 0.4386, 0.6696, 0.8411], ["O", 0.6515, 0.146, 0.981], ["O", 0.9874, 0.227, 0.821], ["Ga", 0.9705, 0.1019, 0.7839], ["O", 0.1859, 0.4223, 0.6555], ["O", 0.1243, 0.4271, 0.5014], ["O", 0.6617, 0.0876, 0.7456], ["Ga", 0.3167, 0.4364, 0.8946], ["O", 0.6372, 0.0852, 0.888], ["O", 0.8957, 0.4022, 0.4784], ["O", 0.493, 0.2699, 0.5508], ["O", 0.4324, 0.8077, 0.5675], ["Ga", 0.4153, 0.9326, 0.5341], ["O", 0.7996, 0.8295, 0.88], ["O", 0.2714, 0.2104, 0.8027], ["O", 0.0727, 0.5966, 0.9787], ["Ga", 0.0266, 0.4499, 0.7714], ["Ga", 0.8726, 0.8827, 0.9241], ["O", 0.2861, 0.2753, 0.7168], ["Ga", 0.6953, 0.4919, 0.5995], ["O", 0.6451, 0.0915, 0.5621], ["Ti", 0.78, 0.4374, 0.5145], ["Ga", 0.6419, 0.658, 0.5239], ["O", 0.7866, 0.5138, 0.9467], ["O", 0.2545, 0.8191, 0.8894], ["O", 0.3095, 0.2862, 0.6047], ["O", 0.0698, 0.9981, 0.4899], ["O", 0.8478, 0.4262, 0.8676], ["O", 0.1287, 0.1424, 0.7073], ["O", 0.7881, 0.095, 0.6649], ["O", 0.5208, 0.1423, 0.8165], ["O", 0.0632, 0.4103, 0.7193], ["O", 0.05, 0.8242, 0.8198], ["Ga", 0.1091, 0.2872, 0.5248], ["O", 0.7952, 0.5794, 0.7294], ["Ga", 0.3135, 0.6066, 0.7088], ["Ga", 0.0198, 0.6672, 0.6068], ["Ga", 0.3201, 0.7638, 0.8403], ["O", 0.5455, 0.9518, 0.5032], ["O", 0.3153, 0.482, 0.5604], ["Ga", 0.3938, 0.8662, 0.9162], ["Ga", 0.8114, 0.8869, 0.8294], ["O", 0.4889, 0.5928, 0.5274], ["O", 0.4134, 0.4127, 0.4845], ["Ga", 0.691, 0.9533, 0.5352], ["O", 0.4622, 0.4926, 0.9111], ["Ga", 0.7469, 0.6632, 0.9369], ["O", 0.9068, 0.1362, 0.7344], ["Ga", 0.3668, 0.6498, 0.557], ["Ga", 0.4083, 0.2783, 0.821], ["O", 0.7948, 0.9914, 0.953], ["O", 0.2384, 0.5293, 0.9304], ["O", 0.7957, 0.5976, 0.5089], ["Ga", 0.9611, 0.0959, 0.8744], ["Ga", 0.8545, 0.1592, 0.5325], ["Ga", 0.8234, 0.3731, 0.9216], ["O", 0.1841, 0.85, 0.7322], ["Ga", 0.8486, 0.8531, 0.686], ["Ti", 0.1969, 0.0296, 0.516], ["O", 0.1675, 0.6422, 0.6929], ["O", 0.978, 0.9392, 0.6889], ["O", 0.2541, 0.6815, 0.5183], ["O", 0.8689, 0.6533, 0.821], ["Ga", 0.1838, 0.1711, 0.9228], ["O", 0.8136, 0.8372, 0.7751], ["O", 0.5197, 0.8753, 0.7489], ["O", 0.0972, 0.3276, 0.5811], ["Ga", 0.5296, 0.3567, 0.9218], ["Ga", 0.084, 0.7893, 0.6944], ["O", 0.6462, 0.7051, 0.9754], ["Ga", 0.8762, 0.6882, 0.7628], ["O", 0.0363, 0.6291, 0.8811], ["O", 0.3468, 0.4279, 0.8382], ["O", 0.8804, 0.7517, 0.9559], ["Ga", 0.7337, 0.1243, 0.9312], ["O", 0.2386, 0.2967, 0.8915], ["Ga", 0.8139, 0.6027, 0.6719], ["Ga", 0.9954, 0.2114, 0.6021], ["Ga", 0.6084, 0.203, 0.5229], ["Ga", 0.4521, 0.7831, 0.623], ["Ti", 0.2238, 0.4052, 0.5999], ["Ga", 0.5575, 0.8081, 0.6971], ["O", 0.4214, 0.4972, 0.6885], ["O", 0.8834, 0.3347, 0.9738], ["O", 0.5393, 0.4559, 0.599], ["O", 0.7468, 0.9269, 0.5941], ["O", 0.6226, 0.4411, 0.5072], ["O", 0.411, 0.8817, 0.9729], ["Ga", 0.5029, 0.551, 0.6426], ["Ga", 0.3891, 0.3843, 0.7299], ["O", 0.56, 0.6982, 0.6568], ["O", 0.9231, 0.7314, 0.5682], ["O", 0.4672, 0.7276, 0.9271], ["O", 0.4674, 0.1329, 0.6386], ["Ga", 0.5537, 0.006, 0.8473], ["O", 0.0054, 0.1801, 0.5387], ["O", 0.3802, 0.643, 0.6161], ["O", 0.2525, 0.9734, 0.6437], ["O", 0.2076, 0.6528, 0.824], ["O", 0.6778, 0.3048, 0.9136], ["O", 0.6047, 0.147, 0.47], ["O", 0.122, 0.5689, 0.5842], ["O", 0.4406, 0.9264, 0.8685], ["O", 0.7113, 0.8002, 0.532], ["O", 0.9599, 0.5696, 0.6488], ["Ti", 0.1283, 0.9434, 0.6158], ["O", 0.6747, 0.6207, 0.8852], ["Ga", 0.1427, 0.9077, 0.9156], ["O", 0.3057, 0.5068, 0.7537], ["O", 0.0336, 0.6144, 0.4927], ["O", 0.703, 0.5052, 0.6552], ["Ga", 0.1518, 0.5663, 0.5286], ["O", 0.3851, 0.741, 0.7162], ["O", 0.4568, 0.2946, 0.964], ["Ga", 0.4662, 0.4275, 0.543], ["O", 0.8418, 0.1803, 0.589], ["O", 0.032, 0.0632, 0.6225], ["O", 0.0282, 0.6062, 0.7742], ["O", 0.8045, 0.425, 0.5688], ["Ga", 0.4128, 0.1767, 0.5887], ["O", 0.6753, 0.492, 0.803], ["O", 0.6626, 0.9388, 0.8164], ["O", 0.8831, 0.3983, 0.7791], ["O", 0.4702, 0.8981, 0.6606], ["Ti", 0.039, 0.673, 0.8286], ["Ga", 0.8588, 0.3178, 0.8267], ["O", 0.1003, 0.2044, 0.9664], ["O", 0.8881, 0.8186, 0.4752], ["O", 0.346, 0.0283, 0.7246], ["O", 0.9007, 0.0226, 0.8273], ["O", 0.3016, 0.8715, 0.7977], ["O", 0.7218, 0.2453, 0.818], ["Ga", 0.7445, 0.4462, 0.7559], ["O", 0.8249, 0.0191, 0.5089]]}, "structure_after_r2scan": {"lattice_angstrom": [[11.771, 0.0, 0.0], [0.0, 11.771, 0.0], [0.0, 0.0, 32.505]], "sites_fractional": [["Al", 0.9252, 0.963, 0.4723], ["In", 0.2985, 0.293, 0.4539], ["Al", 0.0065, 0.4852, 0.4624], ["In", 0.2458, 0.7707, 0.4563], ["Al", 0.5292, 0.0245, 0.4539], ["In", 0.7355, 0.2475, 0.4397], ["Al", 0.5164, 0.5172, 0.4677], ["In", 0.7417, 0.7317, 0.4368], ["As", 0.1238, 0.3753, 0.4096], ["As", 0.3858, 0.1241, 0.4101], ["As", 0.0939, 0.8736, 0.4106], ["As", 0.387, 0.6347, 0.4143], ["As", 0.6006, 0.3891, 0.4064], ["As", 0.8932, 0.1165, 0.4132], ["As", 0.6135, 0.8852, 0.4053], ["As", 0.8967, 0.6082, 0.4048], ["Al", 0.0059, 0.2493, 0.3643], ["In", 0.2409, 0.9923, 0.3657], ["Al", 0.0011, 0.746, 0.3622], ["In", 0.2549, 0.5101, 0.3646], ["Al", 0.4989, 0.2495, 0.3625], ["In", 0.7564, 0.006, 0.3617], ["Al", 0.4948, 0.7505, 0.3633], ["In", 0.7486, 0.4971, 0.3612], ["As", 0.1142, 0.125, 0.3169], ["As", 0.3858, 0.375, 0.3169], ["As", 0.1142, 0.625, 0.3169], ["As", 0.3858, 0.875, 0.3169], ["As", 0.6142, 0.125, 0.3169], ["As", 0.8858, 0.375, 0.3169], ["As", 0.6142, 0.625, 0.3169], ["As", 0.8858, 0.875, 0.3169], ["Al", 0.0, 0.0, 0.2716], ["In", 0.25, 0.25, 0.2716], ["Al", 0.0, 0.5, 0.2716], ["In", 0.25, 0.75, 0.2716], ["Al", 0.5, 0.0, 0.2716], ["In", 0.75, 0.25, 0.2716], ["Al", 0.5, 0.5, 0.2716], ["In", 0.75, 0.75, 0.2716], ["As", 0.1142, 0.375, 0.2263], ["As", 0.3858, 0.125, 0.2263], ["As", 0.1142, 0.875, 0.2263], ["As", 0.3858, 0.625, 0.2263], ["As", 0.6142, 0.375, 0.2263], ["As", 0.8858, 0.125, 0.2263], ["As", 0.6142, 0.875, 0.2263], ["As", 0.8858, 0.625, 0.2263], ["Al", 0.0, 0.25, 0.1811], ["In", 0.25, 0.0, 0.1811], ["Al", 0.0, 0.75, 0.1811], ["In", 0.25, 0.5, 0.1811], ["Al", 0.5, 0.25, 0.1811], ["In", 0.75, 0.0, 0.1811], ["Al", 0.5, 0.75, 0.1811], ["In", 0.75, 0.5, 0.1811], ["As", 0.1142, 0.125, 0.1358], ["As", 0.3858, 0.375, 0.1358], ["As", 0.1142, 0.625, 0.1358], ["As", 0.3858, 0.875, 0.1358], ["As", 0.6142, 0.125, 0.1358], ["As", 0.8858, 0.375, 0.1358], ["As", 0.6142, 0.625, 0.1358], ["As", 0.8858, 0.875, 0.1358], ["Al", 0.0043, 0.9969, 0.0898], ["In", 0.2487, 0.2514, 0.0895], ["Al", 0.0002, 0.5023, 0.0913], ["In", 0.2496, 0.7496, 0.0868], ["Al", 0.4996, 0.9989, 0.0915], ["In", 0.7521, 0.2488, 0.0915], ["Al", 0.497, 0.5038, 0.0875], ["In", 0.7437, 0.7537, 0.09], ["As", 0.1051, 0.3723, 0.0443], ["As", 0.3909, 0.1254, 0.0449], ["As", 0.1045, 0.87, 0.0392], ["As", 0.3865, 0.6295, 0.0352], ["As", 0.6152, 0.3716, 0.0448], ["As", 0.8933, 0.1266, 0.0457], ["As", 0.5946, 0.866, 0.0454], ["As", 0.8898, 0.632, 0.0477], ["Al", 0.9879, 0.2572, 0.995], ["In", 0.2706, 0.9832, 0.002], ["Al", 0.9937, 0.7261, 0.988], ["In", 0.218, 0.5168, 0.9994], ["Al", 0.5276, 0.2256, 0.9996], ["In", 0.7306, 0.0089, 0.014], ["Al", 0.4948, 0.7568, 0.9802], ["In", 0.7867, 0.4704, 0.0095], ["O", 0.475, 0.2896, 0.8705], ["O", 0.7966, 0.7474, 0.6453], ["Ga", 0.0632, 0.5211, 0.679], ["O", 0.3456, 0.0649, 0.5565], ["Ga", 0.7369, 0.0807, 0.6102], ["O", 0.6847, 0.3103, 0.7329], ["O", 0.2281, 0.0214, 0.9358], ["Ga", 0.2414, 0.5164, 0.8059], ["Ga", 0.5948, 0.22, 0.7731], ["Ga", 0.9738, 0.104, 0.6804], ["O", 0.1453, 0.9499, 0.5638], ["O", 0.1149, 0.4148, 0.8125], ["O", 0.9884, 0.2588, 0.657], ["Ga", 0.7504, 0.1744, 0.7126], ["O", 0.6672, 0.6432, 0.581], ["O", 0.2906, 0.9273, 0.4937], ["Ga", 0.3647, 0.0359, 0.6649], ["Ga", 0.6573, 0.9356, 0.7581], ["O", 0.0932, 0.7835, 0.9477], ["Ga", 0.1385, 0.2636, 0.8374], ["O", 0.8437, 0.1872, 0.8999], ["Ga", 0.5029, 0.631, 0.8865], ["O", 0.1072, 0.0519, 0.7799], ["O", 0.9283, 0.7448, 0.7128], ["O", 0.9879, 0.9606, 0.9053], ["O", 0.6048, 0.6452, 0.4663], ["Ga", 0.6169, 0.2285, 0.8622], ["Ga", 0.1116, 0.634, 0.9252], ["O", 0.4671, 0.3212, 0.7691], ["Ga", 0.7612, 0.7726, 0.5883], ["Ga", 0.7489, 0.5568, 0.8434], ["O", 0.7458, 0.2634, 0.5095], ["O", 0.0982, 0.1373, 0.8719], ["Ga", 0.1251, 0.2959, 0.6877], ["Ga", 0.1289, 0.8992, 0.7841], ["Ti", 0.3423, 0.8763, 0.7427], ["O", 0.2124, 0.1951, 0.5037], ["Ga", 0.2262, 0.143, 0.7474], ["O", 0.6925, 0.8832, 0.7036], ["O", 0.0672, 0.7926, 0.6348], ["Ga", 0.9057, 0.7038, 0.5113], ["O", 0.4264, 0.6706, 0.8406], ["O", 0.6419, 0.1448, 0.9795], ["O", 0.9767, 0.2336, 0.8181], ["Ga", 0.9591, 0.1062, 0.7832], ["O", 0.1712, 0.4264, 0.655], ["O", 0.118, 0.4304, 0.5001], ["O", 0.6463, 0.0928, 0.7439], ["Ga", 0.3054, 0.4369, 0.8933], ["O", 0.6228, 0.0879, 0.8869], ["O", 0.89, 0.4039, 0.4789], ["O", 0.483, 0.2724, 0.5503], ["O", 0.4208, 0.8112, 0.5673], ["Ga", 0.4056, 0.937, 0.534], ["O", 0.7878, 0.8332, 0.8777], ["O", 0.2564, 0.2141, 0.8014], ["O", 0.0615, 0.5932, 0.9777], ["Ga", 0.0126, 0.4522, 0.7714], ["Ga", 0.8607, 0.8783, 0.9231], ["O", 0.2726, 0.2791, 0.7161], ["Ga", 0.6809, 0.4922, 0.5981], ["O", 0.635, 0.0937, 0.5625], ["Ti", 0.7733, 0.4396, 0.5146], ["Ga", 0.6327, 0.6594, 0.5231], ["O", 0.7733, 0.5116, 0.9468], ["O", 0.2431, 0.8209, 0.8887], ["O", 0.2949, 0.2917, 0.6026], ["O", 0.0609, 0.9992, 0.4904], ["O", 0.8346, 0.4266, 0.8671], ["O", 0.1137, 0.1468, 0.7066], ["O", 0.7802, 0.1086, 0.6635], ["O", 0.5043, 0.1441, 0.8148], ["O", 0.0477, 0.4122, 0.7191], ["O", 0.0342, 0.8261, 0.8185], ["Ga", 0.1017, 0.2909, 0.5234], ["O", 0.7803, 0.583, 0.7284], ["Ga", 0.2987, 0.609, 0.7078], ["Ga", 0.0066, 0.667, 0.6065], ["Ga", 0.3088, 0.7657, 0.8401], ["O", 0.536, 0.9552, 0.5032], ["O", 0.3021, 0.4862, 0.5588], ["Ga", 0.3817, 0.8688, 0.916], ["Ga", 0.797, 0.8928, 0.8278], ["O", 0.4797, 0.595, 0.5268], ["O", 0.4067, 0.4142, 0.4838], ["Ga", 0.6828, 0.9571, 0.5346], ["O", 0.4509, 0.493, 0.9095], ["Ga", 0.7337, 0.6597, 0.9378], ["O", 0.8929, 0.1377, 0.7338], ["Ga", 0.3586, 0.6537, 0.5561], ["Ga", 0.3944, 0.2798, 0.8204], ["O", 0.7828, 0.987, 0.9516], ["O", 0.2279, 0.5304, 0.9282], ["O", 0.7879, 0.5998, 0.509], ["Ga", 0.9483, 0.0921, 0.875], ["Ga", 0.8487, 0.1613, 0.5306], ["Ga", 0.8108, 0.3735, 0.9214], ["O", 0.1688, 0.8539, 0.7316], ["Ga", 0.8376, 0.8561, 0.6848], ["Ti", 0.1866, 0.0323, 0.5167], ["O", 0.1519, 0.6436, 0.6922], ["O", 0.9651, 0.9442, 0.6852], ["O", 0.2455, 0.6852, 0.5178], ["O", 0.8566, 0.653, 0.8201], ["Ga", 0.1744, 0.1703, 0.9211], ["O", 0.7955, 0.8373, 0.7742], ["O", 0.5071, 0.8763, 0.7463], ["O", 0.0846, 0.3344, 0.5796], ["Ga", 0.517, 0.358, 0.9217], ["Ga", 0.0718, 0.7909, 0.6937], ["O", 0.632, 0.7044, 0.9747], ["Ga", 0.8626, 0.6905, 0.7623], ["O", 0.0252, 0.6262, 0.8797], ["O", 0.3346, 0.43, 0.8368], ["O", 0.8686, 0.7468, 0.9541], ["Ga", 0.7215, 0.1192, 0.9303], ["O", 0.2273, 0.297, 0.8897], ["Ga", 0.7959, 0.6045, 0.6711], ["Ga", 0.9851, 0.219, 0.601], ["Ga", 0.6003, 0.206, 0.523], ["Ga", 0.4355, 0.7854, 0.6228], ["Ti", 0.2105, 0.4123, 0.5993], ["Ga", 0.5493, 0.8202, 0.6943], ["O", 0.4091, 0.5014, 0.6879], ["O", 0.8755, 0.3331, 0.9721], ["O", 0.5252, 0.4587, 0.598], ["O", 0.7456, 0.9314, 0.5936], ["O", 0.6163, 0.4442, 0.5068], ["O", 0.4008, 0.8842, 0.9722], ["Ga", 0.4964, 0.5542, 0.643], ["Ga", 0.3757, 0.3884, 0.7292], ["O", 0.5462, 0.705, 0.6564], ["O", 0.9112, 0.7328, 0.5683], ["O", 0.4543, 0.7297, 0.9264], ["O", 0.4475, 0.1403, 0.6392], ["Ga", 0.5391, 0.0105, 0.8465], ["O", 0.9989, 0.1827, 0.5371], ["O", 0.3695, 0.6439, 0.6153], ["O", 0.2344, 0.9725, 0.645], ["O", 0.1948, 0.6571, 0.8222], ["O", 0.6648, 0.3096, 0.9119], ["O", 0.5971, 0.1489, 0.4702], ["O", 0.1105, 0.5714, 0.5838], ["O", 0.4292, 0.9256, 0.8674], ["O", 0.6976, 0.8033, 0.5328], ["O", 0.9427, 0.5704, 0.6484], ["Ti", 0.1098, 0.9455, 0.6162], ["O", 0.6628, 0.6222, 0.8852], ["Ga", 0.1315, 0.9065, 0.9161], ["O", 0.2908, 0.5098, 0.7526], ["O", 0.0261, 0.6172, 0.4929], ["O", 0.681, 0.5105, 0.6544], ["Ga", 0.1457, 0.5681, 0.5281], ["O", 0.3647, 0.7465, 0.7133], ["O", 0.4449, 0.2917, 0.963], ["Ga", 0.4533, 0.4302, 0.5419], ["O", 0.8335, 0.185, 0.5869], ["O", 0.0203, 0.0713, 0.6212], ["O", 0.0144, 0.6086, 0.7731], ["O", 0.7942, 0.4268, 0.5695], ["Ga", 0.3999, 0.1823, 0.5882], ["O", 0.6616, 0.4977, 0.8027], ["O", 0.6489, 0.9468, 0.8147], ["O", 0.8683, 0.4027, 0.7788], ["O", 0.4566, 0.9049, 0.6584], ["Ti", 0.0257, 0.6745, 0.8279], ["Ga", 0.8454, 0.3189, 0.826], ["O", 0.0895, 0.2018, 0.9641], ["O", 0.8792, 0.8208, 0.4756], ["O", 0.3309, 0.0307, 0.724], ["O", 0.8884, 0.0267, 0.826], ["O", 0.2882, 0.8709, 0.7965], ["O", 0.707, 0.2486, 0.8171], ["Ga", 0.7302, 0.4505, 0.7559], ["O", 0.8158, 0.0213, 0.5078]]}, "definitions": "The barrier for holes is the channel's valence edge less the insulator's, and that for electrons is the insulator's conduction edge less the channel's. By our own rule, the glass's valence edge passes over one filled level for every 20 anions, which in oxides usually puts it 0.2 to 0.7 eV under the highest, and with nitrogen can put it further. Its conduction edge passes over up to as many empty levels that are spread over fewer than ten atoms.", "run_times": ["r²SCAN and HSE06 on the channel's crystal in our DFT code (8 atoms): 322 s on 16 vCPUs (Intel Xeon).", "melt, quench and vibrations of the glass with PET-MAD, 6 runs (120 atoms): 1,070 to 3,274 s each on 4 vCPUs (AMD EPYC, Intel Xeon).", "r²SCAN relaxation of the glass in our DFT code, 6 runs (120 atoms): 166 to 704 s each on 16 vCPUs (AMD EPYC, Intel Xeon).", "levels of the glass in our DFT code, once with HSE06 and twice with dielectric-dependent PBE0, 6 runs (120 atoms): 421 to 1,448 s each on 16 vCPUs (AMD EPYC, Intel Xeon).", "melt and quench of the insulator on the channel with PET-MAD, 10 runs (263 atoms): 583 to 2,825 s each on 16 vCPUs (AMD EPYC, Intel Xeon).", "r²SCAN relaxation of the stack in our DFT code, 10 runs (263 atoms): 262 to 551 s each on 16 vCPUs (AMD EPYC, Intel Xeon)."]}